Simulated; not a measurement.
{"formula": "YCoRu", "space_group": "Imma", "property": "magnetic ground state among collinear orders", "method": {"name": "r²SCAN", "program": "dft", "known_error": "On metals of V to Ni other than oxides and halides in our tests, it told rightly whether a magnet has a net moment or is an antiferromagnet in 82 of 96, made strong magnets' net moments 14% too large on average, and gave moments to 13 of 22 that have no magnetic order. Its competing phases and elements may have used any of our builds. Put on one zero, their energies agreed within 0.13 meV per atom in nine of ten, but about one magnetic run in fifty ended in another state."}, "notes": ["The moments are spins alone, and a site's is that within a sphere whose radius is about 0.4 of its atom's shortest bond.", "r²SCAN puts the magnetic metals Cr, Fe and Co too low in energy beside many of their compounds, so one that has been made can seem unstable, most of all where that element is among its competing phases.", "Plain r²SCAN's moments in the antiferromagnetic metals that we tested were about right where the measured ones are large, but 1 to 2 μB too high where those are about 2 μB or less. Plain r²SCAN also gives moments, small or large, to many metals that have no magnetic order."], "caution": "Some of these results are doubtful; see the notes after them.", "structure": {"cell": {"a": 5.237, "b": 5.36, "c": 7.167}, "sites": [["Y", "4e", 0, 0.25, 0.6209], ["Co", "4a", 0, 0, 0], ["Ru", "4c", 0.25, 0.25, 0.25]], "relaxed_in": "r²SCAN", "starting_structure": "a calculated one from the Alexandria database"}, "values": {"magnetic_order": "antiferromagnetic", "kind_of_order_is_decided_in_this_method": true, "net_moment_μB_per_formula_unit": 0.0, "site_moments_μB": {"Co": [1.67, -1.67]}, "list_of_orders": [{"order": "the ground state's order (spins opposed in all of the Co–Co pairs at 2.68 Å and all at 4.44 Å)", "energy_meV_per_magnetic_atom": -47}, {"order": "parallel spins (0.7 μB on Ru)", "energy_meV_per_magnetic_atom": 0}, {"order": "spins opposed in none of the Co–Ru pairs at 2.59 Å, none of the Co–Co pairs at 2.68 Å and half at 4.44 Å (0.4 μB on only half of the Ru)", "energy_meV_per_magnetic_atom": 29}]}, "ground_state": {"method": "r²SCAN", "program": "dft", "energy_above_hull_meV_per_atom": 7}, "notes_on_the_results": {"notes": ["By their coarse meshes of k-points, the list's energies can be several meV off.", "Spins are opposed in all of the Co–Co pairs at 2.68 Å. The spins form alternating (011) layers, 2.1 Å apart.", "This is the lowest state found from 18 collinear starts. The list's distances and energies, per Co, are from rougher runs with fewer k-points, on one structure close to the final one. With the two compared states relaxed and with the full k-points, this state lies 19.4 meV per Co below parallel spins. The list leaves out further states, from +42 up."]}}